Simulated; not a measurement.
{"formula": "Zn3V2O8", "space_group": "Cmce", "property": "shifts of the vibrations at Γ with pressure", "method": {"name": "harmonic modes at Γ, from force constants by perturbation theory in r²SCAN, in cells with 2% less and more volume, with the shape and atoms relaxed", "program": "The DFT code, with our own scripts for the modes and their slopes", "known_error": "In our tests on 14 insulators without moments, half of 62 measured slopes, all under 10 cm⁻¹ per GPa, were met within 0.4, and nine in ten within 1.1."}, "notes": ["A Grüneisen parameter is −d ln ν/d ln V, and a slope is that times the frequency over the bulk modulus, both at zero pressure and 0 K.", "In our tests, two codes' Grüneisen parameters differed by up to 0.15 for lines above 170 cm⁻¹, and mostly by up to 0.4 for those from 90 to 150, and none under 90 was compared. For a line near 90 cm⁻¹ that pressure softens fast, they were −5.9 and −4.4.", "Polar modes are taken at their transverse frequencies.", "The remaining notes are on the crystal's structure and ground state.", "In our tests on thirteen oxides of pentavalent V, the gap in r²SCAN was from 13% narrower than the measured one to 30% wider, and more often wider."], "values": {"highest_mode_slope_cm-1_per_GPa": 3.4, "highest_mode_gruneisen_parameter": 0.49, "least_gruneisen_parameter_of_modes_from_50_cm-1": 0.01, "modes": [{"frequency_cm-1": 100, "symmetry": "B1u", "allowed_in": "infrared", "gruneisen_parameter": 2.6, "slope_cm-1_per_GPa": 2.0, "kinetic_energy_and_motion": "Zn 95%"}, {"frequency_cm-1": 104, "symmetry": "B3u", "allowed_in": "infrared", "gruneisen_parameter": 1.7, "slope_cm-1_per_GPa": 1.4, "kinetic_energy_and_motion": "Zn 92%"}, {"frequency_cm-1": 105, "symmetry": "B1g", "allowed_in": "Raman", "gruneisen_parameter": 1.8, "slope_cm-1_per_GPa": 1.4, "kinetic_energy_and_motion": "Zn 82%"}, {"frequency_cm-1": 108, "symmetry": "Au", "allowed_in": "neither Raman nor infrared", "gruneisen_parameter": 3.1, "slope_cm-1_per_GPa": 2.6, "kinetic_energy_and_motion": "Zn 93%"}, {"frequency_cm-1": 111, "symmetry": "Ag", "allowed_in": "Raman", "gruneisen_parameter": 0.3, "slope_cm-1_per_GPa": 0.2, "kinetic_energy_and_motion": "Zn 66%, V 18%, O 16%"}, {"frequency_cm-1": 116, "symmetry": "B2g", "allowed_in": "Raman", "gruneisen_parameter": 2.6, "slope_cm-1_per_GPa": 2.3, "kinetic_energy_and_motion": "Zn 79%"}, {"frequency_cm-1": 128, "symmetry": "B2u", "allowed_in": "infrared", "gruneisen_parameter": 2.2, "slope_cm-1_per_GPa": 2.2, "kinetic_energy_and_motion": "Zn 91%"}, {"frequency_cm-1": 129, "symmetry": "Au", "allowed_in": "neither Raman nor infrared", "gruneisen_parameter": 1.0, "slope_cm-1_per_GPa": 1.0, "kinetic_energy_and_motion": "Zn 68%, V 19%"}, {"frequency_cm-1": 133, "symmetry": "B1g", "allowed_in": "Raman", "gruneisen_parameter": 0.9, "slope_cm-1_per_GPa": 0.9, "kinetic_energy_and_motion": "Zn 76%"}, {"frequency_cm-1": 141, "symmetry": "B1g", "allowed_in": "Raman", "gruneisen_parameter": 1.5, "slope_cm-1_per_GPa": 1.6, "kinetic_energy_and_motion": "O 51%, V 32%, Zn 17%"}, {"frequency_cm-1": 157, "symmetry": "B3u", "allowed_in": "infrared", "gruneisen_parameter": 2.0, "slope_cm-1_per_GPa": 2.4, "kinetic_energy_and_motion": "Zn 61%, O 22%, V 17%"}, {"frequency_cm-1": 157, "symmetry": "B3g", "allowed_in": "Raman", "gruneisen_parameter": 0.5, "slope_cm-1_per_GPa": 0.6, "kinetic_energy_and_motion": "Zn 81%"}, {"frequency_cm-1": 165, "symmetry": "B1u", "allowed_in": "infrared", "gruneisen_parameter": 0.6, "slope_cm-1_per_GPa": 0.8, "kinetic_energy_and_motion": "Zn 46%, O 27%, V 27%"}, {"frequency_cm-1": 165, "symmetry": "B2g", "allowed_in": "Raman", "gruneisen_parameter": 1.5, "slope_cm-1_per_GPa": 1.9, "kinetic_energy_and_motion": "O 50%, V 37%; shifts VO₄ groups"}, {"frequency_cm-1": 173, "symmetry": "B2u", "allowed_in": "infrared", "gruneisen_parameter": 0.9, "slope_cm-1_per_GPa": 1.2, "kinetic_energy_and_motion": "Zn 63%, V 20%, O 18%"}, {"frequency_cm-1": 176, "symmetry": "Ag", "allowed_in": "Raman", "gruneisen_parameter": 2.43, "slope_cm-1_per_GPa": 3.3, "kinetic_energy_and_motion": "O 51%, V 45%; shifts VO₄ groups"}, {"frequency_cm-1": 180, "symmetry": "B3u", "allowed_in": "infrared", "gruneisen_parameter": 2.99, "slope_cm-1_per_GPa": 4.1, "kinetic_energy_and_motion": "Zn 80%, O 17%"}, {"frequency_cm-1": 190, "symmetry": "B3g", "allowed_in": "Raman", "gruneisen_parameter": 0.55, "slope_cm-1_per_GPa": 0.8, "kinetic_energy_and_motion": "Zn 62%, V 25%"}, {"frequency_cm-1": 193, "symmetry": "B1u", "allowed_in": "infrared", "gruneisen_parameter": 0.49, "slope_cm-1_per_GPa": 0.7, "kinetic_energy_and_motion": "Zn 58%, O 32%"}, {"frequency_cm-1": 200, "symmetry": "B2u", "allowed_in": "infrared", "gruneisen_parameter": 1.33, "slope_cm-1_per_GPa": 2.0, "kinetic_energy_and_motion": "O 49%, V 34%, Zn 17%; shifts VO₄ groups"}, {"frequency_cm-1": 205, "symmetry": "Au", "allowed_in": "neither Raman nor infrared", "gruneisen_parameter": 2.16, "slope_cm-1_per_GPa": 3.4, "kinetic_energy_and_motion": "O 44%, V 29%, Zn 27%"}, {"frequency_cm-1": 212, "symmetry": "B1u", "allowed_in": "infrared", "gruneisen_parameter": 1.44, "slope_cm-1_per_GPa": 2.3, "kinetic_energy_and_motion": "Zn 56%, O 27%, V 17%"}, {"frequency_cm-1": 216, "symmetry": "B3g", "allowed_in": "Raman", "gruneisen_parameter": 0.01, "slope_cm-1_per_GPa": 0.0, "kinetic_energy_and_motion": "O 81%; turns VO₄ groups"}, {"frequency_cm-1": 235, "symmetry": "B1g", "allowed_in": "Raman", "gruneisen_parameter": 1.65, "slope_cm-1_per_GPa": 3.0, "kinetic_energy_and_motion": "O 96%; turns VO₄ groups"}, {"frequency_cm-1": 235, "symmetry": "B2g", "allowed_in": "Raman", "gruneisen_parameter": 2.27, "slope_cm-1_per_GPa": 4.1, "kinetic_energy_and_motion": "O 93%; turns VO₄ groups"}, {"frequency_cm-1": 235, "symmetry": "B2u", "allowed_in": "infrared", "gruneisen_parameter": 1.72, "slope_cm-1_per_GPa": 3.1, "kinetic_energy_and_motion": "Zn 62%, O 32%"}, {"frequency_cm-1": 239, "symmetry": "B3g", "allowed_in": "Raman", "gruneisen_parameter": 1.34, "slope_cm-1_per_GPa": 2.5, "kinetic_energy_and_motion": "V 51%, O 33%, Zn 16%; shifts VO₄ groups"}, {"frequency_cm-1": 255, "symmetry": "Ag", "allowed_in": "Raman", "gruneisen_parameter": 1.48, "slope_cm-1_per_GPa": 2.9, "kinetic_energy_and_motion": "O 43%, V 39%, Zn 17%; shifts VO₄ groups"}, {"frequency_cm-1": 259, "symmetry": "B2g", "allowed_in": "Raman", "gruneisen_parameter": 1.53, "slope_cm-1_per_GPa": 3.0, "kinetic_energy_and_motion": "O 92%; turns VO₄ groups"}, {"frequency_cm-1": 260, "symmetry": "B1u", "allowed_in": "infrared", "gruneisen_parameter": 1.55, "slope_cm-1_per_GPa": 3.1, "kinetic_energy_and_motion": "Zn 65%, O 30%"}, {"frequency_cm-1": 274, "symmetry": "B3u", "allowed_in": "infrared", "gruneisen_parameter": 1.17, "slope_cm-1_per_GPa": 2.5, "kinetic_energy_and_motion": "O 83%; stretches Zn–O"}, {"frequency_cm-1": 277, "symmetry": "B1g", "allowed_in": "Raman", "gruneisen_parameter": 1.66, "slope_cm-1_per_GPa": 3.5, "kinetic_energy_and_motion": "O 88%; stretches Zn–O"}, {"frequency_cm-1": 279, "symmetry": "Ag", "allowed_in": "Raman", "gruneisen_parameter": 1.28, "slope_cm-1_per_GPa": 2.8, "kinetic_energy_and_motion": "O 80%; turns VO₄ groups"}, {"frequency_cm-1": 288, "symmetry": "Au", "allowed_in": "neither Raman nor infrared", "gruneisen_parameter": 1.42, "slope_cm-1_per_GPa": 3.1, "kinetic_energy_and_motion": "O 82%; turns VO₄ groups"}, {"frequency_cm-1": 295, "symmetry": "B2u", "allowed_in": "infrared", "gruneisen_parameter": 1.46, "slope_cm-1_per_GPa": 3.3, "kinetic_energy_and_motion": "O 77%, V 16%; turns VO₄ groups"}, {"frequency_cm-1": 299, "symmetry": "B3g", "allowed_in": "Raman", "gruneisen_parameter": 2.22, "slope_cm-1_per_GPa": 5.1, "kinetic_energy_and_motion": "O 46%, V 28%, Zn 26%; stretches Zn–O"}, {"frequency_cm-1": 301, "symmetry": "B1u", "allowed_in": "infrared", "gruneisen_parameter": 0.99, "slope_cm-1_per_GPa": 2.3, "kinetic_energy_and_motion": "O 72%, V 22%; bends VO₄ groups"}, {"frequency_cm-1": 310, "symmetry": "B3u", "allowed_in": "infrared", "gruneisen_parameter": 1.55, "slope_cm-1_per_GPa": 3.7, "kinetic_energy_and_motion": "O 92%; turns VO₄ groups"}, {"frequency_cm-1": 315, "symmetry": "B1u", "allowed_in": "infrared", "gruneisen_parameter": 0.89, "slope_cm-1_per_GPa": 2.1, "kinetic_energy_and_motion": "O 76%; bends VO₄ groups"}, {"frequency_cm-1": 320, "symmetry": "Au", "allowed_in": "neither Raman nor infrared", "gruneisen_parameter": 1.62, "slope_cm-1_per_GPa": 4.0, "kinetic_energy_and_motion": "O 98%; turns VO₄ groups"}, {"frequency_cm-1": 321, "symmetry": "Ag", "allowed_in": "Raman", "gruneisen_parameter": 0.45, "slope_cm-1_per_GPa": 1.1, "kinetic_energy_and_motion": "O 97%; bends VO₄ groups"}, {"frequency_cm-1": 325, "symmetry": "B2u", "allowed_in": "infrared", "gruneisen_parameter": 0.19, "slope_cm-1_per_GPa": 0.5, "kinetic_energy_and_motion": "O 78%, V 19%; bends VO₄ groups"}, {"frequency_cm-1": 338, "symmetry": "B1u", "allowed_in": "infrared", "gruneisen_parameter": 0.65, "slope_cm-1_per_GPa": 1.7, "kinetic_energy_and_motion": "O 77%; bends VO₄ groups"}, {"frequency_cm-1": 339, "symmetry": "B1g", "allowed_in": "Raman", "gruneisen_parameter": 1.19, "slope_cm-1_per_GPa": 3.1, "kinetic_energy_and_motion": "O 87%; bends VO₄ groups"}, {"frequency_cm-1": 342, "symmetry": "B3g", "allowed_in": "Raman", "gruneisen_parameter": 0.98, "slope_cm-1_per_GPa": 2.6, "kinetic_energy_and_motion": "O 98%; bends VO₄ groups"}, {"frequency_cm-1": 358, "symmetry": "B3u", "allowed_in": "infrared", "gruneisen_parameter": 0.98, "slope_cm-1_per_GPa": 2.7, "kinetic_energy_and_motion": "O 95%; stretches Zn–O"}, {"frequency_cm-1": 385, "symmetry": "B3g", "allowed_in": "Raman", "gruneisen_parameter": 0.61, "slope_cm-1_per_GPa": 1.8, "kinetic_energy_and_motion": "O 94%; bends VO₄ groups"}, {"frequency_cm-1": 386, "symmetry": "Ag", "allowed_in": "Raman", "gruneisen_parameter": 0.68, "slope_cm-1_per_GPa": 2.0, "kinetic_energy_and_motion": "O 99%; bends VO₄ groups"}, {"frequency_cm-1": 399, "symmetry": "B1g", "allowed_in": "Raman", "gruneisen_parameter": 1.06, "slope_cm-1_per_GPa": 3.2, "kinetic_energy_and_motion": "O 91%; bends VO₄ groups"}, {"frequency_cm-1": 401, "symmetry": "Au", "allowed_in": "neither Raman nor infrared", "gruneisen_parameter": 1.05, "slope_cm-1_per_GPa": 3.2, "kinetic_energy_and_motion": "O 99%; bends VO₄ groups"}, {"frequency_cm-1": 405, "symmetry": "B2u", "allowed_in": "infrared", "gruneisen_parameter": 0.64, "slope_cm-1_per_GPa": 2.0, "kinetic_energy_and_motion": "O 88%; bends VO₄ groups"}, {"frequency_cm-1": 414, "symmetry": "B3u", "allowed_in": "infrared", "gruneisen_parameter": 0.86, "slope_cm-1_per_GPa": 2.8, "kinetic_energy_and_motion": "O 89%; bends VO₄ groups"}, {"frequency_cm-1": 437, "symmetry": "B2u", "allowed_in": "infrared", "gruneisen_parameter": 0.63, "slope_cm-1_per_GPa": 2.1, "kinetic_energy_and_motion": "O 86%; bends VO₄ groups"}, {"frequency_cm-1": 438, "symmetry": "B2g", "allowed_in": "Raman", "gruneisen_parameter": 0.99, "slope_cm-1_per_GPa": 3.3, "kinetic_energy_and_motion": "O 93%; bends VO₄ groups"}, {"frequency_cm-1": 454, "symmetry": "B3g", "allowed_in": "Raman", "gruneisen_parameter": 0.6, "slope_cm-1_per_GPa": 2.1, "kinetic_energy_and_motion": "O 89%; bends VO₄ groups"}, {"frequency_cm-1": 456, "symmetry": "B1u", "allowed_in": "infrared", "gruneisen_parameter": 0.82, "slope_cm-1_per_GPa": 2.9, "kinetic_energy_and_motion": "O 94%; bends VO₄ groups"}, {"frequency_cm-1": 463, "symmetry": "B2g", "allowed_in": "Raman", "gruneisen_parameter": 1.19, "slope_cm-1_per_GPa": 4.2, "kinetic_energy_and_motion": "O 97%; bends VO₄ groups"}, {"frequency_cm-1": 464, "symmetry": "Ag", "allowed_in": "Raman", "gruneisen_parameter": 0.75, "slope_cm-1_per_GPa": 2.7, "kinetic_energy_and_motion": "O 93%; bends VO₄ groups"}, {"frequency_cm-1": 489, "symmetry": "Au", "allowed_in": "neither Raman nor infrared", "gruneisen_parameter": 0.99, "slope_cm-1_per_GPa": 3.7, "kinetic_energy_and_motion": "O 94%; bends VO₄ groups"}, {"frequency_cm-1": 651, "symmetry": "Ag", "allowed_in": "Raman", "gruneisen_parameter": 1.11, "slope_cm-1_per_GPa": 5.6, "kinetic_energy_and_motion": "O 60%, V 39%; stretches V–O antisymmetrically"}, {"frequency_cm-1": 660, "symmetry": "B1u", "allowed_in": "infrared", "gruneisen_parameter": 1.0, "slope_cm-1_per_GPa": 5.1, "kinetic_energy_and_motion": "O 66%, V 33%; stretches V–O antisymmetrically"}, {"frequency_cm-1": 672, "symmetry": "B2u", "allowed_in": "infrared", "gruneisen_parameter": 1.11, "slope_cm-1_per_GPa": 5.8, "kinetic_energy_and_motion": "O 67%, V 32%; stretches V–O antisymmetrically"}, {"frequency_cm-1": 708, "symmetry": "B3g", "allowed_in": "Raman", "gruneisen_parameter": 0.92, "slope_cm-1_per_GPa": 5.0, "kinetic_energy_and_motion": "O 78%, V 21%; stretches V–O"}, {"frequency_cm-1": 782, "symmetry": "B1g", "allowed_in": "Raman", "gruneisen_parameter": 0.5, "slope_cm-1_per_GPa": 3.0, "kinetic_energy_and_motion": "O 64%, V 36%; stretches V–O antisymmetrically"}, {"frequency_cm-1": 797, "symmetry": "Ag", "allowed_in": "Raman", "gruneisen_parameter": 0.87, "slope_cm-1_per_GPa": 5.3, "kinetic_energy_and_motion": "O 64%, V 36%; stretches V–O antisymmetrically"}, {"frequency_cm-1": 798, "symmetry": "B1u", "allowed_in": "infrared", "gruneisen_parameter": 0.96, "slope_cm-1_per_GPa": 5.9, "kinetic_energy_and_motion": "O 72%, V 28%; stretches V–O antisymmetrically"}, {"frequency_cm-1": 799, "symmetry": "B2g", "allowed_in": "Raman", "gruneisen_parameter": 0.47, "slope_cm-1_per_GPa": 2.9, "kinetic_energy_and_motion": "O 63%, V 37%; stretches V–O antisymmetrically"}, {"frequency_cm-1": 805, "symmetry": "B3u", "allowed_in": "infrared", "gruneisen_parameter": 0.44, "slope_cm-1_per_GPa": 2.7, "kinetic_energy_and_motion": "O 65%, V 35%; stretches V–O antisymmetrically"}, {"frequency_cm-1": 820, "symmetry": "Au", "allowed_in": "neither Raman nor infrared", "gruneisen_parameter": 0.45, "slope_cm-1_per_GPa": 2.9, "kinetic_energy_and_motion": "O 64%, V 36%; stretches V–O antisymmetrically"}, {"frequency_cm-1": 822, "symmetry": "B3g", "allowed_in": "Raman", "gruneisen_parameter": 0.91, "slope_cm-1_per_GPa": 5.8, "kinetic_energy_and_motion": "O 72%, V 27%; stretches V–O antisymmetrically"}, {"frequency_cm-1": 834, "symmetry": "B2u", "allowed_in": "infrared", "gruneisen_parameter": 0.75, "slope_cm-1_per_GPa": 4.8, "kinetic_energy_and_motion": "O 93%; stretches V–O"}, {"frequency_cm-1": 848, "symmetry": "B1u", "allowed_in": "infrared", "gruneisen_parameter": 0.42, "slope_cm-1_per_GPa": 2.8, "kinetic_energy_and_motion": "O 93%; stretches V–O"}, {"frequency_cm-1": 860, "symmetry": "Ag", "allowed_in": "Raman", "gruneisen_parameter": 0.52, "slope_cm-1_per_GPa": 3.5, "kinetic_energy_and_motion": "O 97%; stretches V–O symmetrically"}, {"frequency_cm-1": 864, "symmetry": "B3g", "allowed_in": "Raman", "gruneisen_parameter": 0.42, "slope_cm-1_per_GPa": 2.8, "kinetic_energy_and_motion": "O 86%; stretches V–O"}, {"frequency_cm-1": 899, "symmetry": "B2u", "allowed_in": "infrared", "gruneisen_parameter": 0.49, "slope_cm-1_per_GPa": 3.4, "kinetic_energy_and_motion": "O 75%, V 25%; stretches V–O antisymmetrically"}], "bulk_modulus_GPa": 130, "percent_change_of_axes_for_1_percent_of_volume": {"a": 0.44, "b": 0.32, "c": 0.24}}, "measured": ["Measured: bulk modulus 120 GPa (298 K, X-ray diffraction).", "Measured: bulk modulus 115 GPa (powder, high-pressure XRD to 15 GPa)."], "structure": {"cell": {"a": 6.052, "b": 11.54, "c": 8.243}, "sites": [["Zn", "4a", 0, 0, 0], ["Zn", "8e", 0.25, 0.1361, 0.25], ["V", "8f", 0, 0.1223, 0.6202], ["O", "8f", 0, 0.0006, 0.7547], ["O", "8f", 0, 0.2501, 0.2277], ["O", "16g", 0.2284, 0.1183, 0.5011]], "relaxed_in": "r²SCAN", "starting_structure": "a calculated one from the Materials Project"}, "ground_state": {"method": "r²SCAN", "program": "dft", "energy_above_hull_meV_per_atom": 0, "magnetic_order": "none"}, "notes_on_the_results": {"notes": ["A separate calculation of its harmonic spectrum, by frozen waves, found no imaginary mode at its own wavevectors."]}, "run_times": {"this_property": ["r²SCAN relaxation in a fixed cell, 8 runs (26 atoms, 144 k-points): from 9 s (1 step) to 24 s (5 steps) on 16 vCPUs (AMD EPYC), summing to 2.4 min.", "r²SCAN DFPT Γ-point phonons with their ground state, 3 runs (26 atoms, 45 k-points): 34 to 48 s each on 16 vCPUs (AMD EPYC), summing to 2.1 min.", "Together these used 73 vCPU-minutes."]}}